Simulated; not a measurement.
{"formula": "Sb3TeSe3", "space_group": "I-43m", "property": "band gap", "method": {"name": "HSE06, without phonons or spin–orbit coupling, but for the values that name the coupling", "program": "dft", "known_error": "In our tests HSE06 closed several narrow gaps, of up to 0.3 eV, and an optical one of 0.75 eV. A zero can also be false where the real crystal has a lower symmetry."}, "notes": ["The calculation keeps the crystal's symmetry, so it could miss a gap that needs orbitals or charges to order, or atoms to pair."], "structure": {"cell": {"a": 11.779}, "sites": [["Sb", "24g", 0.1202, 0.1202, 0.363], ["Te", "8c", 0.1137, 0.1137, 0.1137], ["Se", "24g", 0.1451, 0.1451, 0.6161]], "relaxed_in": "r²SCAN+rVV10", "starting_structure": "a calculated one from the Alexandria database"}, "values": {"band_gap_eV": 0.0, "band_gap_with_spin_orbit_eV": 0.0}, "ground_state": {"method": "r²SCAN+rVV10", "program": "dft", "energy_above_hull_meV_per_atom": 90, "band_gap_eV": 0.0, "band_gap_with_spin_orbit_eV": 0.0, "magnetic_order": "none"}, "notes_on_the_results": {"notes": ["When HSE06 is made self-consistent with spin–orbit coupling, there is still no gap."]}, "run_times": {"this_property": ["HSE06 single point with band energies (28 atoms, 2×2×2 k-mesh, bands at 3 k-points): 64 s on 32 vCPUs (AMD EPYC).", "r²SCAN+SOC single point with band energies (28 atoms, 32 k-points, with a search for the band edges over many further k-points): 2.7 min on 16 vCPUs (Intel Xeon).", "HSE06 single point with band energies (28 atoms, 3×3×3 k-mesh, bands at 3 k-points): 1.9 min on 32 vCPUs (Intel Xeon).", "HSE06+SOC single point with band energies (28 atoms, 3×3×3 k-mesh, bands at 3 k-points): 37 min on 8 vCPUs (Intel Xeon).", "r²SCAN single point (28 atoms, 3×3×3 k-mesh): 17 s on 4 vCPUs (Intel Xeon).", "r²SCAN single point (28 atoms, 5×5×5 k-mesh): 16 s on 16 vCPUs (Intel Xeon).", "r²SCAN single point with band energies (28 atoms, 4×4×4 k-mesh, bands at 32 k-points): 34 s on 16 vCPUs (Intel Xeon).", "Together these used 7.5 vCPU-hours."]}}